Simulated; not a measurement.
{"what": "The passage of one Pb atom through monolayer 1T-PtS₂ with one S vacancy in the upper face.", "series": ["Metals through monolayer 1T-PtS₂ with one S vacancy in the upper face (the metal changes)", "Pb through openings in monolayer 1T-PtS₂ (the opening changes)", "Pb through sheets with one chalcogen vacancy in the upper face (the sheet changes)"], "method": "Plane-wave PAW DFT in our DFT code, with a smooth cutoff about 570 eV, Gaussian smearing of 0.01 eV, a dipole correction and a search for lower electronic states at each minimum and top. Structures, and every value that names no other method, are from r²SCAN+rVV10 on Γ alone, at its own lattice constant. The values of HSE06+rVV10, rev-vdW-DF2, RPBE are single points at those structures, and not their own minima or saddles. HSE06's rVV10 has our DFT code's own fitted damping. RPBE has no dispersion. Each value under energies includes the change that r²SCAN+rVV10 gave on a Γ-centred 3×3 k-mesh. The periodic cell is neutral, with one guest, and the sheet free-standing, with no substrate, metal film or field. Energies are static, with no zero-point or thermal terms, and with collinear spin and no spin–orbit coupling.", "search": "The learned potential PET-MAD-S 1.6 proposed the structures: it dropped the atom on up to ten spots of each face (or of one, where they're alike) and put it at 16 random places in the sheet, all within 2.6 Å of the defect's middle, and relaxed 9 ways through, of which 2 had their minima relaxed in DFT. The minima and tops given here were then relaxed in r²SCAN+rVV10, with every atom free and the cell fixed, the tops by a climbing elastic band. The atom was also dropped into the widest channel in r²SCAN+rVV10 itself. The path is the lowest over all those hops, which may be joined through copies by symmetry. Hops that looked far lower than the highest weren't climbed. No path was tried on which the atom stays behind in place of one of the sheet's, so a lower route may exist.", "lab_check": "The barriers are unchecked, as we found no measured one for a metal's passage through a known opening. Against related measurements, mostly on supported sheets or bulk crystals, r²SCAN+rVV10 missed two of our marks. Taking a top under the free atom's energy plus 0.3 eV as passable, it gave 4 of 5 reported outcomes (3 of them inferred with DFT's help), but not the only one that was blocked, Au at bilayer silica. For K on graphene it gave a binding 46% (0.46 eV) stronger, and a height just over 7% lower, than those on graphite, against marks of 25% and 7%. It met our marks on 6 bond lengths in graphene's holes (1.2% off on average; 4 are EXAFS fits of N-doped carbon powders) and on adatoms' sites and magnetism (5 of 6 right, but not Co's site).", "known_errors": "The search can miss a lower path or minimum. A second one, with other random starts and twice the effort, moved 5 of 58 random cases' barriers by over 0.1 eV: one down by 0.4 eV (53%), and four up by 8 to 14%. Another learned potential led DFT to a barrier over 0.1 eV lower in 2 of 27 (by 4 to 5%), and to such a deeper minimum in 1 of 28 (by 7% of its binding). Cells about twice as large moved 10 barriers by 0.05 eV on average (1.5% of their mean, but 45% of the smallest), and their binding energies by up to 7%, though the cases that depend most on the k-mesh weren't among them. In 4 cases VASP, on the same structures, differed by up to 0.02 eV in the barrier (at most 8%) and up to 0.13 eV in the binding energy (29% of that one).", "definitions": "A minimum counts if the guest has pulled none of the sheet's atoms from its place and lies within 3.4 Å of the defect's axis, or else only where no other was found. A landing is the lowest such one that an atom dropped from that side relaxed into, which can lie within the sheet, or at which the proposed paths stopped at over 1.8 Å from the middle on that side, if the way from there has the same top. A barrier is the path's top over that landing, so it leaves out the energy to get away again afterwards. The binding energy is the free atom's and the empty sheet's, less that of the deepest minimum that counts, which needn't lie on the path. A height is over the sheet's middle plane, as that lies about the atom. The solid metal is fcc Pb.", "doubts": ["Some of these results are doubtful; see the notes after them."], "empty_sheet": {"cell": "Pt16S31", "unstrained_lattice_constant_A": 3.524, "faces_are_alike": false, "widest_straight_channel_radius_to_the_nuclei_A": 1.98, "cell_moment_muB": {"r²SCAN+rVV10": 0.0, "HSE06+rVV10": 0.0, "rev-vdW-DF2": 0.0, "RPBE": 0.0}, "highest_filled_and_lowest_empty_level_from_the_upper_vacuum_eV": {"r²SCAN+rVV10": [-6.29, -5.02], "HSE06+rVV10": [-6.51, -4.86]}, "about": "This is the lowest form that was found from starts near the plain cut. One whose atoms have hopped to other sites could be lower.", "largest_move_as_the_opening_relaxed_A": 0.09}, "free_atom_moment_muB": {"r²SCAN+rVV10": 2.0, "HSE06+rVV10": 2.0, "rev-vdW-DF2": 2.0, "RPBE": 2.0}, "outcome": "In r²SCAN+rVV10 the cell's moment is 2 μB at the upper landing and 0 at the top, so the barrier assumes that the spin changes freely on the way.", "energies": {"barrier_from_above_eV": {"r²SCAN+rVV10": 2.91, "HSE06+rVV10": 3.03, "rev-vdW-DF2": 2.63, "RPBE": 2.57}, "barrier_from_below_eV": {"r²SCAN+rVV10": 2.27, "HSE06+rVV10": 2.53, "rev-vdW-DF2": 2.12, "RPBE": 2.21}, "binding_energy_eV": {"r²SCAN+rVV10": 3.71, "HSE06+rVV10": 3.91, "rev-vdW-DF2": 3.48, "RPBE": 2.59}, "top_over_the_free_atom_eV": {"r²SCAN+rVV10": -0.8, "HSE06+rVV10": -0.88, "rev-vdW-DF2": -0.85, "RPBE": -0.03}, "deepest_minimum_over_the_solid_metal_eV": {"r²SCAN+rVV10": -0.61}, "top_over_the_solid_metal_eV": {"r²SCAN+rVV10": 2.3}, "deepest_minimum_over_an_adatom_on_the_perfect_sheet_eV": {"r²SCAN+rVV10": -2.09, "HSE06+rVV10": -2.36, "rev-vdW-DF2": -1.75, "RPBE": -1.54}, "top_over_an_adatom_on_the_perfect_sheet_eV": {"r²SCAN+rVV10": 0.82, "HSE06+rVV10": 0.67, "rev-vdW-DF2": 0.88, "RPBE": 1.02}}, "rates": {"about": "log₁₀ of the passages a second of an atom at the upper landing, by Arrhenius's law with an assumed, and not calculated, attempt frequency of 10¹³ per second. It leaves out getting away on the far side, and the atom's leaving by easier ways.", "at_100_C": {"r²SCAN+rVV10": -26.3, "HSE06+rVV10": -27.9, "rev-vdW-DF2": -22.5, "RPBE": -21.7, "spread_in_decades": 6.2}, "at_400_C": {"r²SCAN+rVV10": -8.8, "HSE06+rVV10": -9.7, "rev-vdW-DF2": -6.7, "RPBE": -6.2, "spread_in_decades": 3.4}}, "landing_from_above": {"nearest_neighbours_A": {"Pt": [2.85, 2.85, 2.85]}, "guest_hirshfeld_moment_muB": 0.15, "guest_bader_charge_e": 0.84, "largest_move_of_a_sheet_atom_A": 0.15, "cell_moment_muB": {"r²SCAN+rVV10": 2.0, "HSE06+rVV10": 2.0, "rev-vdW-DF2": 2.0, "RPBE": 2.0}, "highest_filled_and_lowest_empty_level_from_the_upper_vacuum_eV": {"r²SCAN+rVV10": [-5.68, -5.04], "HSE06+rVV10": [-6.07, -4.93]}}, "landing_from_below": {"nearest_neighbours_A": {"S": [2.65, 2.76, 2.76], "Pt": [2.92]}, "guest_hirshfeld_moment_muB": 0.0, "guest_bader_charge_e": 1.01, "sheet_bonds_opened": ["Pt–S from 2.40 to 3.31 Å"], "largest_move_of_a_sheet_atom_A": 0.77, "cell_moment_muB": {"r²SCAN+rVV10": 0.0, "HSE06+rVV10": 0.0, "rev-vdW-DF2": 0.0, "RPBE": 0.0}, "highest_filled_and_lowest_empty_level_from_the_upper_vacuum_eV": {"r²SCAN+rVV10": [-5.85, -5.1], "HSE06+rVV10": [-6.24, -4.9]}}, "structures": {"about": "Cartesian positions in Å, from r²SCAN+rVV10, of the guest and of 24 of the sheet's atoms about its way.", "cell": [[14.094, 0.0, 0.0], [-7.047, 12.206, 0.0], [0.0, 0.0, 16.0]], "empty": ["Pt -1.71 0.99 -0.07", "S -1.75 -1.01 -1.29", "S -1.72 3.00 1.23", "S -3.53 2.04 -1.23", "Pt 0.00 -1.98 -0.07", "S 1.73 -2.99 1.23", "S 0.00 -4.08 -1.23", "Pt 1.71 0.99 -0.07", "S 3.46 -0.01 1.23", "S 1.75 -1.01 -1.29", "Pt 0.00 4.06 -0.02", "S 1.72 3.00 1.23", "S 0.00 2.02 -1.29", "Pt 3.51 -2.03 -0.02", "S 3.51 -4.07 -1.25", "Pt 5.26 1.01 0.03", "S 5.28 -1.01 -1.25", "Pt 3.51 4.05 0.02", "S 5.27 3.05 1.29", "S 3.53 2.04 -1.23", "S 1.77 5.08 -1.25", "S -3.46 -0.01 1.23", "Pt -3.51 -2.03 -0.02", "S -1.73 -2.99 1.23"], "landing_from_above": ["Pb 0.00 0.00 2.03", "Pt -1.74 1.00 0.01", "S -1.74 -1.00 -1.23", "S -1.75 3.04 1.25", "S -3.64 2.10 -1.31", "Pt 0.00 -2.01 0.01", "S 1.76 -3.04 1.25", "S 0.00 -4.20 -1.31", "Pt 1.74 1.00 0.01", "S 3.51 0.00 1.25", "S 1.74 -1.00 -1.23", "Pt 0.00 4.06 0.00", "S 1.75 3.04 1.25", "S 0.00 2.01 -1.23", "Pt 3.52 -2.03 0.00", "S 3.52 -4.07 -1.25", "Pt 5.28 1.02 0.01", "S 5.28 -1.01 -1.25", "Pt 3.53 4.06 0.01", "S 5.29 3.05 1.26", "S 3.64 2.10 -1.31", "S 1.77 5.08 -1.25", "S -3.51 0.00 1.25", "Pt -3.52 -2.03 0.00", "S -1.76 -3.04 1.25"], "landing_from_below": ["Pb 2.00 1.15 -2.83", "Pt -1.79 0.95 0.00", "S -1.80 -1.04 -1.20", "S -1.74 3.00 1.27", "S -3.61 2.07 -1.24", "Pt -0.07 -2.03 0.00", "S 1.73 -3.00 1.27", "S -0.01 -4.16 -1.24", "Pt 1.63 0.94 0.07", "S 3.49 0.07 1.15", "S 1.71 -1.06 -1.20", "Pt 0.01 4.06 0.00", "S 1.80 2.99 1.15", "S -0.06 2.01 -1.20", "Pt 3.52 -2.02 0.00", "S 3.51 -4.08 -1.21", "Pt 5.31 1.04 -0.10", "S 5.28 -1.03 -1.28", "Pt 3.55 4.08 -0.10", "S 5.28 3.05 1.17", "S 4.07 2.35 -1.68", "S 1.74 5.09 -1.28", "S -3.50 -0.02 1.29", "Pt -3.55 -2.05 0.04", "S -1.77 -3.02 1.29"]}, "notes_on_the_results": {"doubts": ["The finer k-mesh moved r²SCAN+rVV10's barrier from 2.63 to 2.91 eV, so it probably depends on the cell's size too."]}, "run_times": ["relaxation with r²SCAN+rVV10 in our DFT code (3 atoms): 8 s on 8 vCPUs (AMD EPYC).", "starting structures, relaxed by the learned potential PET-MAD-S 1.6 (47 atoms): 30 s on 4 vCPUs (AMD EPYC).", "r²SCAN+rVV10 relaxations in our DFT code, with searches for lower electronic states, 21 runs (47 to 48 atoms): 68 to 573 s each on 16 vCPUs (AMD EPYC, Intel Xeon).", "a search for resting places and paths, by the learned potential PET-MAD-S 1.6 (48 atoms): 739 s on 8 vCPUs (AMD EPYC).", "r²SCAN+rVV10 climbing elastic band in our DFT code, with a search for lower electronic states at its top, 4 runs (48 atoms): 877 to 3,426 s each on 16 vCPUs (AMD EPYC, Intel Xeon).", "single points in our DFT code, with searches for lower electronic states, by r²SCAN+rVV10, rev-vdW-DF2, RPBE, 5 runs (1 to 48 atoms): 293 to 2,040 s each on 16 vCPUs (AMD EPYC, Intel Xeon).", "HSE06+rVV10 single point in our DFT code, started from r²SCAN+rVV10's, with searches for lower electronic states, 4 runs (1 to 48 atoms): 34 to 62 s each on one H100.", "single points in our DFT code, with searches for lower electronic states, by r²SCAN+rVV10 (47 atoms): 568 s on 16 vCPUs (Intel Xeon).", "HSE06+rVV10 single point in our DFT code, started from r²SCAN+rVV10's, with searches for lower electronic states (47 atoms): 29 s on one H200.", "r²SCAN+rVV10 relaxation of the solid metal in our DFT code (1 atoms): 24 s on 8 vCPUs (AMD EPYC 9755)."]}